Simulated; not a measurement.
{"formula": "Ba2YTaO6", "space_group": "I4/m", "property": "point defect", "of": {"defect": "W on Ta's site"}, "method": {"name": "HSE06 supercell at one k-point, with the atoms held where r²SCAN left them after a search in PBEsol, and corrected for its size", "program": "VASP 6.6.1, with our DFT code for the band gap and the permittivities, and pydefect 0.10.1 for the correction"}, "notes": ["Charges from +1 to −3 were calculated, in a supercell of 60 atoms whose images lie 10.3 Å apart. There, at one mean-value k-point, away from Γ, VASP relaxed 18 defect structures with PBEsol, and then, with r²SCAN, the best at each charge that the defect held. A relaxation stops, often at its first step in the second functional, once it is predicted to gain under 4 meV more in the first or 8 meV in the second, and that gain is counted. One that runs out of steps may have up to 50 meV left. The size correction (after Kumagai and Oba) uses a static permittivity of 34 to 36 by axis.", "Each charge's spin was chosen at a k-point that splits degenerate levels, and in PBEsol unless another came close there, so a higher one may be the true one. Only the nearest neighbours are listed, so longer bonds may be left out.", "In such a compound of Ta, HSE06's gap may be too wide as well as too narrow, and the levels' depths err with it.", "Spin–orbit coupling is left out, though it is strong in the 5d shell of W, so any level or spin that involves that shell is less sure.", "The remaining notes are on the crystal's structure and ground state.", "In a wide-gap oxide of Ti, V, Nb, Ta, Mo or W, the gap in r²SCAN is typically 0 to 15% below the measured edge of absorption, by our tests."], "caution": "Some of these results are doubtful; see the notes after them.", "structure": {"cell": {"a": 5.965, "c": 8.48}, "sites": [["Ba", "4d", 0, 0.5, 0.25], ["Y", "2a", 0, 0, 0], ["Ta", "2b", 0, 0, 0.5], ["O", "4e", 0, 0, 0.2645], ["O", "8h", 0.2394, 0.29, 0]], "relaxed_in": "r²SCAN", "starting_structure": "a calculated one from the Materials Project"}, "values": {"host_band_gap_eV": 5.06, "stable_charges": [1, 0, -1, -2], "transition_levels": [{"charges": "+1/0", "above_valence_band_eV": 3.73, "below_conduction_band_eV": 1.34}, {"charges": "0/-1", "above_valence_band_eV": 4.25, "below_conduction_band_eV": 0.82}, {"charges": "-1/-2", "above_valence_band_eV": 4.8, "below_conduction_band_eV": 0.26}]}, "ground_state": {"method": "r²SCAN", "program": "our DFT code", "energy_above_hull_meV_per_atom": 0, "magnetic_order": "none"}, "notes_on_the_results": {"notes": ["VASP then ran HSE06 on five of the defect's structures and on the perfect cell, with the atoms held. Those are the states that were stable in r²SCAN or might become so, with any other spin that lay lowest in PBEsol but that neither of the two could hold, and the hybrid hasn't tested any other charge. The valence-band top is the perfect cell's highest level, moved by r²SCAN's step from its k-point to the true top, and the gap of 5.1 eV is HSE06's by our DFT code. These values leave out spin–orbit coupling, which narrows the ground state's gap by 0.07 eV.", "As the Fermi level rises through the gap, the defect's charge goes from +1 to 0, then −1, then −2. (+1/0) lies 3.73 eV above the valence-band top and 1.34 eV below the conduction-band bottom. (0/−1) lies 4.25 eV above the valence-band top and 0.82 eV below the conduction-band bottom. (−1/−2) lies 4.80 eV above the valence-band top and 0.26 eV below the conduction-band bottom.", "Counting from the valence-band top, the study from r²SCAN's energies, in the same gap, has (+1/0) at 3.90 eV; (0/−1) at 4.35 eV; (−1/−2) at 4.79 eV.", "At a charge of +1, it has 6 O at 1.93 Å, where Ta had 6 O at 2.00 Å. At a charge of 0, with one unpaired electron and 82% of the atoms' spin on one W, it has 6 O at 1.93 to 2.01 Å, where Ta had 6 O at 2.00 Å. At a charge of −1, with two unpaired electrons and 88% of the atoms' spin on one W, it has 6 O at 2.01 to 2.07 Å, where Ta had 6 O at 2.00 Å. At a charge of −2, with three unpaired electrons and 86% of the atoms' spin on one W, it has 6 O at 2.09 Å, where Ta had 6 O at 2.00 Å.", "In HSE06 some of the charge is in a band at a charge of −3, so that state is left out.", "Where W has a partly filled d or f shell, its levels are less sure, since its structures and spins come from semilocal functionals, and a hybrid too can misplace such a shell. That near the conduction-band bottom, and at so high a charge, (−1/−2) may not lie in the gap at all, given the error of the correction for the cell's size."], "on_the_method": {"known_error": "Twenty donors' levels were 0.13 eV from measured ones on average, but the eight deeper than 0.1 eV were 0.3 off and the worst 1.2."}}, "run_times": {"this_property": ["Our DFT code, HSE06 single point with band energies (10 atoms, 4×4×4 k-mesh, bands at 2 k-points): 33 s on 16 vCPUs (Intel Xeon).", "Our DFT code, r²SCAN single point with band energies (10 atoms, 5×5×5 k-mesh, bands at 4 k-points): 14 s on 4 vCPUs (Intel Xeon).", "Our DFT code, r²SCAN DFPT Γ-point phonons, permittivity and Born charges with their ground state (10 atoms, 4×4×4 k-mesh, further k-points of its own for the field's response): 20 s on 16 vCPUs (AMD EPYC).", "pydefect, finite-size charge corrections, 25 runs: 2 to 3 s each on 4 vCPUs (AMD EPYC), summing to 54 s.", "Its runs, timed or not, include those on the perfect crystal, and the semilocal search for the defect's structures."]}}